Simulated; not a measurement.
{"formula": "La5Co2Ag", "space_group": "I4/mcm", "property": "electric field gradients and quadrupole couplings", "method": {"name": "r²SCAN", "program": "dft", "known_error": "In our tests on 74 crystals, none a known magnet or with a U, 83 quadrupole couplings lay typically 10% from the measured ones, but small ones can be far off, and in four salts with nearly degenerate d orbitals Fe's Mössbauer splittings were mostly 1.6 to 3 times too large."}, "notes": ["The gradients are for atoms at rest. Vzz is the tensor's principal value of largest size. A coupling is the size of eQVzz/h, for the isotope's tabulated quadrupole moment Q (Stone, IAEA, INDC(NDS)-0833, 2021). A site's number counts its element's sites in the structure's order.", "The remaining notes are on the crystal's structure and ground state.", "r²SCAN puts the magnetic metals Cr, Fe and Co too low in energy beside many of their compounds, so one that has been made can seem unstable, most of all where that element is among its competing phases.", "r²SCAN can give a metal moments that are too large, or that the real one lacks, and can choose the wrong order."], "caution": "Some of these results are doubtful; see the notes after them.", "values": {"sites": {"La1": {"Vzz_1e21_V_per_m2": 2.1, "asymmetry": 0.12, "isotope": "139La", "quadrupole_coupling_size_MHz": 10.5, "highest_NQR_line_MHz": 2.24}, "La2": {"Vzz_1e21_V_per_m2": 5.04, "asymmetry": 0.43, "isotope": "139La", "quadrupole_coupling_size_MHz": 25.1, "highest_NQR_line_MHz": 5.28}, "Co": {"Vzz_1e21_V_per_m2": 3.24, "asymmetry": 0.28, "Vzz_axis": "along c", "isotope": "59Co", "quadrupole_coupling_size_MHz": 33.0, "highest_NQR_line_MHz": 7.01}, "Ag": {"Vzz_1e21_V_per_m2": -4.38, "asymmetry": 0.93}}}, "structure": {"cell": {"a": 7.998, "c": 13.747}, "sites": [["La", "4c", 0, 0, 0], ["La", "16l", 0.1578, 0.6578, 0.1321], ["Co", "8h", 0.3654, 0.8654, 0], ["Ag", "4a", 0, 0, 0.25]], "relaxed_in": "r²SCAN", "starting_structure": "a calculated one from the Alexandria database"}, "ground_state": {"method": "r²SCAN", "program": "dft", "energy_above_hull_meV_per_atom": 57, "magnetic_order": "antiferromagnetic"}, "notes_on_the_results": {"notes": ["By Löwdin's projections, Co's d orbitals hold 7.87 electrons, and dxy + dx²−y² − (dxz + dyz)/2 − dz² is +0.01, with z along the axis of Vzz. These counts move charge from anions to cations, so they compare only between sites with like neighbours, and to about 0.03 electron. A positive imbalance makes Vzz more positive, but uneven p orbitals, which aren't counted, often outweigh it.", "At La1, La2 and Ag, a coarser mesh of k-points may change the gradient by up to a quarter, or by 0.04 × 10²¹ V/m² where it is small.", "The gradients are those of the magnetic state, whose order, uneven filling of the orbitals or slight distortion can give a site a gradient or an asymmetry that the structure's symmetry forbids. Where it makes a site's atoms differ, the largest is given. Vzz runs from +1.42 to +3.24 at Co and from +3.72 to +5.04 at La2. An NQR line leaves out the hyperfine field of that order, which would split it.", "Where the asymmetry is near 1, Vzz's sign and axis say little.", "The remaining notes are on the crystal's structure and ground state.", "In its magnetic order, a distortion strains the crystal by up to 0.7% and shifts atoms by up to 0.03 Å, which is averaged out in the structure that is given."]}, "run_times": {"this_property": ["r²SCAN single point with electric field gradients, 2 runs (32 atoms, spin-polarised): 76 s (60 k-points) and 4.6 min (128 k-points) on 16 vCPUs (AMD EPYC).", "r²SCAN single point (32 atoms, 128 k-points, spin-polarised): 4.8 min on 16 vCPUs (AMD EPYC).", "Together these used 2.8 vCPU-hours."]}}